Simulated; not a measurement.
{"formula": "MgRu2As2", "space_group": "I4/mmm", "property": "relaxed structure and formation energy", "method": {"name": "r²SCAN", "program": "dft", "known_error": "On compounds other than oxides and halides in our tests, it missed measured formation enthalpies by 0.06 eV per atom and volumes by 1.6% on average. Its competing phases and elements may have used any of our builds. Put on one zero, their energies agreed within 0.13 meV per atom in nine of ten, but about one magnetic run in fifty ended in another state."}, "notes": ["A learned potential took the relaxation's first steps, and DFT finished it. No distortion of lower symmetry was looked for, except any that an order of spins or orbitals brings, so the crystal may be unstable against one.", "The hull is built from a list of measured and predicted phases of these elements, in the same method. Most of those were relaxed by a learned potential and then loosely by DFT, which in a few left the potential's cell as it was.", "In our tests the cohesive energies of 22 transition metals missed by 0.4 eV per atom on average, and a compound carries its elements' errors in proportion.", "The states at the Fermi level are averaged over about 0.1 eV.", "The formation energy is relative to hcp Mg, hcp Ru and black As (not its usual form).", "Our list of phases has no other structure of this formula, so none was compared."], "structure": {"cell": {"a": 4.196, "c": 9.645}, "sites": [["Mg", "2a", 0, 0, 0], ["Ru", "4d", 0, 0.5, 0.25], ["As", "4e", 0, 0, 0.3716]], "relaxed_in": "r²SCAN", "before_relaxation": {"source": "a calculated one from the Alexandria database", "space_group": "I4/mmm", "cell": {"a": 4.243, "c": 9.679}, "sites": [["Mg", "2a", 0, 0, 0], ["Ru", "4d", 0, 0.5, 0.25], ["As", "4e", 0, 0, 0.3716]]}}, "values": {"formation_energy_eV_per_atom": -0.349, "energy_above_hull_meV_per_atom": 96, "cohesive_energy_eV_per_atom": 4.36, "band_gap_eV": 0.0, "states_at_fermi_level_per_eV_per_atom": 0.32, "unenhanced_sommerfeld_coefficient_mJ_per_K2_per_mol_of_atoms": 0.75, "density_g_per_cm3": 7.36, "volume_Å3_per_atom": 16.98, "magnetic_order": "none", "dimensions_of_bonding": 3, "is_polar": false, "nearest_neighbours_Å": {"Ru–As": 2.4, "Mg–Ru": 3.2}, "neighbours": {"Mg": "8 Ru at 3.20 Å and 8 As at 3.22 Å [2 more As at 3.58 Å]", "Ru": "4 As at 2.40 Å, 4 Ru at 2.97 Å and 4 Mg at 3.20 Å [RuAs₄ tetrahedron, angles 104 to 122°]", "As": "4 Ru at 2.40 Å, 1 As at 2.48 Å and 4 Mg at 3.22 Å"}, "lowest_mixture_of_other_formulas": [{"formula": "RuAs2", "space_group": "Pnnm", "share_of_atoms": 0.4, "formation_energy_eV_per_atom": -0.451, "structure_is_from": "the Materials Project"}, {"formula": "Mg3As2", "space_group": "Ia-3", "share_of_atoms": 0.333, "formation_energy_eV_per_atom": -0.794, "structure_is_from": "the Materials Project"}, {"formula": "Ru", "share_of_atoms": 0.267}], "energy_above_that_mixture_meV_per_atom": 96}, "notes_on_the_results": {"notes": ["Through its 8 As, Mg shares faces with 4 Mg, edges with 4 Mg and 8 Ru, and corners with 16 Ru. Through its 4 As, Ru shares edges with 4 Mg and 4 Ru, and corners with 8 Mg and 4 Ru (Ru–As–Ru 122°).", "The relaxed crystal is itself among the listed phases, one built by analogy with a form of CaRu₂As₂.", "No lower state came from starting with parallel spins."]}, "run_times": {"relaxation_and_ground_state": ["The learned potential PET-MAD, first guess at the structure, which DFT may not use (5 atoms): 13 s on 4 vCPUs (AMD EPYC).", "r²SCAN single point, 5 runs (5 atoms): from 6 s (400 k-points, light settings) to 10 s (1,125 k-points) on 4 vCPUs (AMD EPYC), summing to 40 s.", "r²SCAN relaxation (5 atoms, 512 k-points, 7 steps): 12 s on 4 vCPUs (AMD EPYC).", "r²SCAN single point with band energies (5 atoms, 512 k-points, bands at 284 k-points): 15 s on 4 vCPUs (AMD EPYC).", "Together these used 5.3 vCPU-minutes."]}}